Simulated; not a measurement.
{"formula": "K2AlF5·H2O", "space_group": "Cmcm", "property": "electric field gradients and quadrupole couplings", "method": {"name": "r²SCAN", "program": "dft", "known_error": "In our tests on 74 crystals, 83 quadrupole couplings of various elements lay typically 10% from the measured ones, and within 25% four times in five, though small ones can be far off."}, "notes": ["The gradients are for atoms at rest. Vzz is the tensor's principal value of largest size. A coupling is the size of eQVzz/h, for the isotope's tabulated quadrupole moment Q (Stone, IAEA, INDC(NDS)-0833, 2021). A site's number counts its element's sites in the structure's order.", "Our tests had no ²H. Where water or a CH₃, NH₃ or NH₄ group turns, a measured coupling is an average, and can be far smaller.", "The remaining notes are on the crystal's structure and ground state.", "The gap in r²SCAN is typically 20 to 30% too narrow, by our tests."], "caution": "Some of these results are doubtful; see the notes after them.", "structure": {"cell": {"a": 9.045, "b": 7.992, "c": 7.489}, "sites": [["K", "8g", 0.2161, 0.2809, 0.25], ["Al", "4a", 0, 0, 0], ["O", "4c", 0, 0.5315, 0.25], ["H", "8f", 0, 0.3938, 0.6474], ["F", "4c", 0, 0.0016, 0.25], ["F", "8e", 0.1967, 0, 0], ["F", "8f", 0, 0.2238, 0.5]], "relaxed_in": "r²SCAN", "starting_structure": "a measured one from the Crystallography Open Database"}, "values": {"sites": {"K": {"Vzz_1e21_V_per_m2": 0.59, "asymmetry": 0.61, "isotope": "39K", "quadrupole_coupling_size_MHz": 0.856, "highest_NQR_line_MHz": 0.454}, "Al": {"Vzz_1e21_V_per_m2": 2.75, "asymmetry": 0.23, "Vzz_axis": "along c (towards a neighbouring F)", "isotope": "27Al", "quadrupole_coupling_size_MHz": 9.76, "highest_NQR_line_MHz": 2.9}, "O": {"Vzz_1e21_V_per_m2": -13.6, "asymmetry": 0.88, "isotope": "17O", "quadrupole_coupling_size_MHz": 8.43, "highest_NQR_line_MHz": 2.27}, "H": {"Vzz_1e21_V_per_m2": 3.73, "asymmetry": 0.11, "isotope": "2H", "quadrupole_coupling_size_MHz": 0.258, "highest_NQR_line_MHz": 0.2}, "F1": {"Vzz_1e21_V_per_m2": 10.5, "asymmetry": 0.01}, "F2": {"Vzz_1e21_V_per_m2": 5.67, "asymmetry": 0.13}, "F3": {"Vzz_1e21_V_per_m2": 6.35, "asymmetry": 0.17}}}, "ground_state": {"method": "r²SCAN", "program": "dft", "energy_above_hull_meV_per_atom": 0, "magnetic_order": "none"}, "notes_on_the_results": {"notes": ["By Löwdin's projections, Al's p orbital along the axis of Vzz holds 0.38 electrons, and the two across it 0.39 each on average. These counts move charge from anions to cations, so they compare only between sites with like neighbours, and to about 0.03 electron. In our tests an imbalance of under 0.2 electron followed the gradient poorly.", "Where the asymmetry is near 1, Vzz's sign and axis say little."]}, "run_times": {"this_property": ["r²SCAN single point with electric field gradients (22 atoms, 144 k-points): 23 s on 4 vCPUs (AMD EPYC).", "r²SCAN single point (22 atoms, 144 k-points): 36 s on 4 vCPUs (AMD EPYC).", "Together these used 3.9 vCPU-minutes."]}}